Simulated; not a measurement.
{"formula": "Ti3Mn2Co", "space_group": "P4/mmm", "property": "magnetic ordering temperature, exchange couplings and magnons", "method": {"name": "r²SCAN linear response, with a classical Monte Carlo", "program": "The DFT code and UppASD 6.0.2"}, "notes": ["The spins are turned slightly, with all the electrons free to relax, and the energy is mapped on E = −Σ J e·e over pairs of unit vectors, so a positive J favours parallel spins.", "The model leaves out anisotropy, which can hold a collinear order against a small gain.", "The Curie–Weiss temperature is much rougher than an ordering temperature, and can have the wrong sign where couplings compete.", "A coupling's neighbours are the number of such pairs that an atom of its first site has, on average.", "An element's sites are numbered as they come in the structure.", "The remaining notes are on the crystal's structure and ground state.", "r²SCAN puts the magnetic metals Cr, Fe and Co too low in energy beside many of their compounds, so one that has been made can seem unstable, most of all where that element is among its competing phases.", "r²SCAN can give a metal moments that are too large, or that the real one lacks, and can choose the wrong order."], "caution": "Some of these results are doubtful; see the notes after them.", "structure": {"cell": {"a": 2.981, "c": 8.93}, "sites": [["Ti", "1a", 0, 0, 0], ["Ti", "2g", 0, 0, 0.332], ["Mn", "2h", 0.5, 0.5, 0.1691], ["Co", "1d", 0.5, 0.5, 0.5]], "relaxed_in": "r²SCAN", "starting_structure": "a calculated one from the Alexandria database"}, "values": {"curie_temperature_K": null, "mean_field_temperature_K": 772, "curie_weiss_temperature_K": 694, "model_keeps_the_order": false, "magnon_bandwidth_meV": null, "mean_spins_by_hirshfeld_partitioning_μB": {"Mn": 1.28, "Co": 0.96}, "chief_couplings": [{"pair": "Mn–Co", "distance_Å": 2.96, "neighbours": 1, "spins": "opposed", "J_meV": 9.5}, {"pair": "Mn–Co", "distance_Å": 4.2, "neighbours": 4, "spins": "opposed", "J_meV": -0.8}, {"pair": "Mn–Mn", "distance_Å": 2.98, "neighbours": 4, "spins": "parallel", "J_meV": 25.9}, {"pair": "Mn–Mn", "distance_Å": 3.02, "neighbours": 1, "spins": "parallel", "J_meV": 13.4}, {"pair": "Mn–Mn", "distance_Å": 4.22, "neighbours": 4, "spins": "parallel", "J_meV": 6.9}, {"pair": "Mn–Mn", "distance_Å": 4.24, "neighbours": 4, "spins": "parallel", "J_meV": 6.5}, {"pair": "Co–Co", "distance_Å": 2.98, "neighbours": 4, "spins": "parallel", "J_meV": 21.8}, {"pair": "Co–Co", "distance_Å": 5.96, "neighbours": 4, "spins": "parallel", "J_meV": 8.9}]}, "ground_state": {"method": "r²SCAN", "program": "dft", "energy_above_hull_meV_per_atom": 13, "magnetic_order": "ferrimagnetic", "kind_of_order_is_decided_in_this_method": false}, "notes_on_the_results": {"notes": ["In this calculation it is a metal. The moments on Ti1 (0.63 μB) and Ti2 (0.17 μB) count as induced, and not as spins. Induced moments are by Hirshfeld's partitioning. The spins of Mn and Co are given the atoms' own moments, by Hirshfeld's partitioning, since the DFT code's figure for the moment that turns with each is much smaller, or of the other sign. The magnons depend on that choice, and are rough.", "All of one atom's couplings add up to: Mn +201, Co +121 meV. In such a sum each counts as positive where it favours this order. The model fades them out between 12 and 24 Å, and each sum is of the faded ones, though the chief couplings are given whole. In the model, parallel spins lie 2.3 meV per spin above this order, with the structure held.", "Cooled in UppASD, the model ends in a spiral or canted state, 0.14 meV per spin below this order. That gain is 0.2% of the cooled state's energy. In that state the Mn–Co pairs at 2.96 Å that are opposed in this order have a mean cosine of −0.62, and the Mn–Co pairs at 5.15 Å that are opposed in this order have a mean cosine of −0.62.", "In a classical Monte Carlo (UppASD) the cooled state orders at 594 K, against 772 K in mean field. Since that state isn't the collinear order that was calculated, only the mean-field figure, which is nearly the same for both, is given as a value. Pairs with the small moments of Co carry 39% of the couplings. Such moments change their size as they turn, which the model leaves out, so the temperatures are rough. In a ferrimagnet the Curie–Weiss temperature describes only the susceptibility far above the transition, and says little about the transition itself.", "The response is on a k-mesh of 1,152 points, with a smearing of 0.1 eV.", "A metal's distant couplings converge slowly. In our test on 142 metals of up to 16 atoms, by the force theorem, a k-mesh 1.5 times as fine, with the couplings faded out by 36 Å, changed the mean-field temperature by a median 1%. It changed those stiffnesses and magnon speeds that we would give as values by a median 3%, and one in ten by over 14%, and it reversed the order's stability against small turns in 9 of the metals.", "The remaining notes are on the crystal's structure and ground state.", "The magnetic order is undecided, since the lowest states are too close to rank with confidence."]}, "run_times": {"this_property": ["r²SCAN single point (6 atoms, 243 k-points, spin-polarised, light settings): 8 s on 4 vCPUs (AMD EPYC).", "r²SCAN single point with exchange couplings (6 atoms, 1,152 k-points, spin-polarised): 20 min on 8 vCPUs (Intel Xeon).", "UppASD, classical Heisenberg Monte Carlo temperature scan with the model's ground state (3 spins and 3,182 couplings per cell, supercells of some thousands of spins): 16 min on 4 vCPUs (Intel Xeon).", "Together these used 3.8 vCPU-hours."]}}